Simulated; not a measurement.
{"material": "perovskite BaZrO₃ with 1 Cd for Ba in 8 formula units, stress-free", "wanted": "its permittivity, soft modes and gap, as a capacitor's dielectric", "series": ["perovskite BaZrO₃ with 1 M for Ba in 8 formula units, stress-free: M changes", "perovskite BaMO₃ with 1 Cd for Ba in 8 formula units, stress-free: M changes", "perovskite AZrO₃ with 1 Cd for A in 8 formula units, stress-free: A changes"], "method": "Plane-wave PAW DFT in VASP 6.6.1 (a patched build, r10), at 0 K and without spin, in a neutral periodic cell, Ba₇CdZr₈O₂₄. It has a cutoff of 600 eV, mostly the GW potentials, a correction for Pulay stress, and 8 k-points, moved a quarter of a step off Γ. The learned potential PET-MAD searched for distortions from 34 shaken starts, and PBEsol relaxed its lowest 2 minima and went on from the lowest. Each functional relaxed the atoms and the lattice itself, and went on downhill wherever a vibration at Γ was unstable, alone or with a strain, whose stiffness was taken from the learned potential. So only distortions with this cell's period were tried. Force constants are by central differences: along all 117 directions in PBEsol, and along the soft and polar ones (22 in r²SCAN+rVV10 and 21 in the LDA) in the others, with PBEsol's between the rest. Optical permittivities and Born charges are by perturbation theory, which VASP doesn't have for meta-GGAs. So each permittivity that is labelled r²SCAN+rVV10 has that functional's structure and forces, but PBEsol's optical part and Born charges on that structure. For fields of 1 MV/cm, the atoms are relaxed at fixed strain under the field's forces on their zero-field Born charges, with the symmetry that the field leaves. Gaps are on a finer mesh through Γ. A hybrid's is for the r²SCAN+rVV10 structure, as PBEsol's gap there plus the hybrid's change from it on a coarse mesh. The dielectric-dependent hybrid is PBE0 with its share of exact exchange set to 1 over PBEsol's mean optical permittivity there.", "definitions": "Permittivities are relative and at fixed strain, for one domain with classical ions at 0 K, and have no part from moving walls, hopping defects or carriers. a, b and c are the conventional axes of the ideal perovskite structure, as this cell deforms them. Where it shears them, values along a, b and c are along the three perpendicular directions that lie nearest to them. A mean is a third of the trace. A numerical range is for every force constant being 0.1 eV/Å² stiffer or softer, and a permittivity is given as over a value where a direction that carries a dipole is too flat to resolve. The permittivity between two fields is the change in electric displacement over the change in field, each applied to the relaxed cell. An axis's soft mode is the lowest transverse vibration that gives at least a tenth of the ions' permittivity along it, or else the one that gives most. Where several give about a tenth, a slight change in the forces can change which that is. A negative frequency is an imaginary one. A polar distortion is one that allows a polarisation which the ions on their ideal sites wouldn't, and may be only a dopant's off-centring. Shifts are from the nearest ideal sites, less the anions' mean shift. Their polarisation has no part from the electrons, and includes that of the atoms that move around a dopant or vacancy, which isn't ferroelectricity. Space groups hold within 0.012 Å, and coordinations are Hoppe's effective ones. A cell's framework is the bonds of the cations on Zr's sites, up to 1.3 times each one's mean length. The cell counts as its phase while it keeps most of the ideal framework's bonds, gains few others, and keeps roughly its shape, so it may be tilted, distorted, or rebuilt around a dopant.", "known_errors": ["Against measurements, where the first method is judged by marks that were set beforehand. In these checks alone, a cell with any polar distortion counts as having a 1/ε of 0, since none of the measured crystals is ferroelectric.", "1/ε of zirconates, hafnates, scandates and like perovskites at room temperature, in r²SCAN+rVV10, PBEsol and the LDA: 22 values are off by a mean 10%, 13% and 11%, or with signs −2.5%, −8% and −2.3% (mark 20%). That passes.", "1/ε between undoped oxides or their axes, in r²SCAN+rVV10, PBEsol and the LDA: 20 changes are off by 23%, 24% and 26% of their mean size (mark 50%); the sign is right in 20, 20 and 20 of 20 (mark 80%). That passes. Scored again afterwards, with each polar cell's own permittivity: 20 changes are off by 24%, 26% and 26% of their mean size; the sign is right in 20, 19 and 20 of 20.", "1/ε with doping or alloying, in rutile, perovskites and MgO, where Al in rutile has only a sign, in r²SCAN+rVV10, PBEsol and the LDA: 7 changes are off by 132%, 122% and 136% of their mean size (mark 50%); the sign is right in 8, 5 and 7 of 10 (mark 80%). That misses. Scored again afterwards, with each polar cell's own permittivity: 7 changes are off by 62%, 72% and 63% of their mean size; the sign is right in 8, 6 and 7 of 10.", "The permittivity in a field has no check against measurements for such oxides.", "Undoped oxides' soft modes at room temperature, in r²SCAN+rVV10, PBEsol and the LDA: 11 values are off by a mean 17%, 27% and 15%, or with signs −14%, −27% and −9% (mark 15%). That misses.", "Undoped oxides' lattice constants at room temperature, in r²SCAN+rVV10, PBEsol and the LDA: 12 values are off by a mean 0.2%, 0.3% and 1.2%, or with signs −0.2%, −0.3% and −1.2% (mark 0.5%). That passes.", "Undoped oxides' optical permittivity, which for the first method is PBEsol's on its structure, in r²SCAN+rVV10, PBEsol and the LDA: 7 values are off by a mean 15%, 16% and 15%, or with signs 15%, 16% and 15% (mark 10%). That misses.", "Undoped oxides' gaps, mostly optical ones, in HSE06, the dielectric-dependent hybrid, r²SCAN+rVV10, PBEsol and the LDA: 18 values are off by a mean 8%, 6%, 29%, 42% and 40%, or with signs −2.6%, 3.0%, −29%, −42% and −40% (mark 10%); 11 changes are off by 38%, 20%, 38%, 48% and 43% of their mean size (mark 50%); the sign is right in 10, 11, 10, 9 and 10 of 11 (mark 80%). That passes.", "A ferroelectric cell's permittivity is that of one frozen domain. So a dopant or strain that makes it more polar can lower it here, and yet raise it at room temperature, by bringing the Curie point nearer. No such permittivity has a check against measurements.", "A finer k-mesh moved a soft mode's force constant by up to 0.1 eV/Å² in rutile, anatase and SrTiO₃, which is about 3% of a permittivity of 100, and 30% of one of 1,000. Equivalent axes can differ by as much. Four cases were repeated whole on finer meshes, which moved their gaps by under 1%.", "In the first 63 repeats in Quantum ESPRESSO, with other potentials, PBEsol's 1/ε differed by a median 3%. Soft crystals differed more: KTaO₃'s permittivity was about 330 here and 2,500 there, and BaO's 109 and 75.", "A doped cell is one arrangement, and not an average over them. So the arrangement, and the cell's shape, can decide the sign of a change, and of a trend with the share.", "The learned potential slightly favours polar forms. Of the first 135 cells that were searched again from another seed, two ended lower, by 1 and 4 meV per formula unit. "], "doubts": ["Some of these results are doubtful; see the notes after them."], "static_permittivity_along_a_b_c": {"r²SCAN+rVV10": [35.7, 38.0, 39.7]}, "mean_static_permittivity": {"r²SCAN+rVV10": 37.8}, "principal_static_permittivities": {"r²SCAN+rVV10": [35.1, 38.6, 39.7]}, "its_share_of_the_ions'_permittivity": {"r²SCAN+rVV10": [0.42, 0.33, 0.12]}, "gap_eV": {"r²SCAN+rVV10": 3.57, "HSE06": 4.66, "dielectric-dependent hybrid": 4.94}, "dielectric-dependent_hybrid's_share_of_exact_exchange": 0.2, "space_group": {"r²SCAN+rVV10": "Pm, with a polar distortion", "PBEsol": "Pm, with a polar distortion", "LDA": "Pm, with a polar distortion"}, "a_b_c_A": {"r²SCAN+rVV10": [4.179, 4.183, 4.17]}, "angles_deg": {"r²SCAN+rVV10": [90.0, 90.0, 90.3]}, "volume_per_formula_unit_A3": {"r²SCAN+rVV10": 72.89}, "mean_polar_shift_of_Zr_along_a_b_c_A": {"r²SCAN+rVV10": [-0.021, 0.042, 0.0]}, "polarisation_of_the_ions'_shifts_by_formal_charges_uC_per_cm2": {"r²SCAN+rVV10": 9.5}, "mean_angle_at_the_anions_that_join_octahedra_deg": {"r²SCAN+rVV10": 166.7}, "what_explains_them_in_r²SCAN+rVV10": {"by_element": {"Ba": {"mean_bond_A": 2.9, "shortest_bond_A": 2.688, "coordination": 10.8, "largest_shift_A": 0.1}, "Cd": {"mean_bond_A": 2.399, "shortest_bond_A": 2.305, "coordination": 4.7, "largest_shift_A": 0.64}, "Zr": {"mean_bond_A": 2.103, "shortest_bond_A": 2.062, "coordination": 6.0, "largest_shift_A": 0.07}, "O": {"largest_shift_A": 0.54}}, "framework's_bonds": {"ideal": 48, "lost": 0, "new": 0}, "valence_edge": {"over_the_mean_potential_at_the_oxygen_cores_eV": 121.74, "elements'_shares": {"O": 0.99}}, "conduction_edge": {"over_the_mean_potential_at_the_oxygen_cores_eV": 125.31, "elements'_shares": {"Cd": 0.6, "Zr": 0.1}}}, "changes": {"from": "perovskite BaZrO₃, stress-free", "1000 over the mean static permittivity": {"r²SCAN+rVV10": 5.9, "methods_agree_on_the_sign": "yes"}, "the permittivity between fields of ±1 MV/cm along the most polarisable axis": {"r²SCAN+rVV10": -9.0, "methods_agree_on_the_sign": "yes"}, "the gap, in eV": {"r²SCAN+rVV10": -0.17, "HSE06": -0.09, "dielectric-dependent hybrid": -0.13, "methods_agree_on_the_sign": "no"}}, "r²SCAN+rVV10_structure": {"cell_A": [[8.357, -0.023, 0.0], [-0.023, 8.366, 0.0], [0.0, 0.0, 8.34]], "fractional_positions": {"Ba": "0.9994 0.0012 0.0000; 0.0027 0.5033 0.0000; 0.0048 0.5067 0.5000; 0.4908 0.9947 0.0000; 0.4977 0.9951 0.5000; 0.4961 0.5063 0.0000; 0.5035 0.5039 0.5000", "Cd": "0.9646 0.0629 0.5000", "Zr": "0.2456 0.2463 0.2502; 0.2456 0.2463 0.7498; 0.2486 0.7514 0.2523; 0.2486 0.7514 0.7477; 0.7479 0.2542 0.2481; 0.7479 0.2542 0.7519; 0.7554 0.7539 0.2532; 0.7554 0.7539 0.7468", "O": "0.2638 0.2640 0.0000; 0.9976 0.2602 0.2275; 0.2475 0.9968 0.2235; 0.2002 0.2075 0.5000; 0.9976 0.2602 0.7725; 0.2475 0.9968 0.7765; 0.2543 0.7249 0.0000; 0.0028 0.7304 0.2451; 0.2617 0.4945 0.2718; 0.2612 0.7589 0.5000; 0.0028 0.7304 0.7549; 0.2617 0.4945 0.7282; 0.7295 0.2179 0.0000; 0.4986 0.2373 0.2738; 0.7792 0.0021 0.2942; 0.7710 0.2775 0.5000; 0.4986 0.2373 0.7262; 0.7792 0.0021 0.7058; 0.7536 0.7825 0.0000; 0.5046 0.7610 0.2467; 0.7412 0.4999 0.2254; 0.7454 0.7170 0.5000; 0.5046 0.7610 0.7533; 0.7412 0.4999 0.7746"}}, "notes_on_the_results": {"doubts": ["In r²SCAN+rVV10, PBEsol and the LDA the cell is polar, so its permittivity may be a frozen ferroelectric's, and far from that at room temperature."]}, "run_times": ["a search with the learned potential PET-MAD (40 atoms): 143 s on 16 vCPUs (Intel Xeon).", "PBEsol relaxation in VASP, 3 runs (40 atoms): 383 to 543 s each on 32 vCPUs (AMD EPYC).", "PBEsol forces on displaced atoms in VASP, 8 runs (40 atoms): 1,376 to 2,458 s each on 32 vCPUs (AMD EPYC, Intel Xeon).", "r²SCAN+rVV10 relaxation in VASP (40 atoms): 2,292 s on 32 vCPUs (AMD EPYC).", "PBEsol permittivity and Born charges by perturbation theory in VASP, 2 runs (40 atoms): 1,618 to 1,666 s each on 32 vCPUs (AMD EPYC).", "r²SCAN+rVV10 forces on displaced atoms in VASP, 7 runs (40 atoms): 847 to 2,260 s each on 32 vCPUs (AMD EPYC, Intel Xeon).", "r²SCAN+rVV10 relaxation under constant forces in VASP (40 atoms): 1,586 s on 32 vCPUs (AMD EPYC).", "r²SCAN+rVV10 levels on a fine mesh in VASP (40 atoms): 1,081 s on 32 vCPUs (AMD EPYC).", "PBEsol relaxation under constant forces in VASP (40 atoms): 509 s on 32 vCPUs (AMD EPYC).", "PBEsol levels on a fine mesh in VASP, 2 runs (40 atoms): 653 to 677 s each on 32 vCPUs (AMD EPYC).", "LDA relaxation in VASP (40 atoms): 706 s on 32 vCPUs (AMD EPYC).", "LDA forces on displaced atoms in VASP, 3 runs (40 atoms): 276 to 1,181 s each on 32 vCPUs (AMD EPYC, Intel Xeon).", "LDA permittivity and Born charges by perturbation theory in VASP (40 atoms): 1,559 s on 32 vCPUs (AMD EPYC).", "LDA relaxation under constant forces in VASP (40 atoms): 255 s on 32 vCPUs (Intel Xeon).", "LDA levels on a fine mesh in VASP (40 atoms): 483 s on 32 vCPUs (AMD EPYC).", "HSE06 single point in VASP (40 atoms): 812 s on 32 vCPUs (Intel Xeon).", "dielectric-dependent hybrid single point in VASP (40 atoms): 1,152 s on 32 vCPUs (AMD EPYC)."]}